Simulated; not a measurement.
{"formula": "Au4In", "space_group": "P2_1/c", "property": "optical response and colour of a metal", "method": {"name": "r²SCAN", "program": "dft", "known_error": "In our tests on 21 metals, its reflectance near 633 nm missed the measured one by 4 percentage points in the median, but by 19 to 28 in copper, TiN and AuAl₂, and in an earlier test by 38 in VN."}, "notes": ["The spectrum is that of independent particles, without local fields or spin–orbit coupling. The free electrons' damping isn't calculated, but taken as 0.1 eV. The transitions between bands are smeared by 0.1 eV, and their lifetimes, which would smooth peaks and dips, are left out.", "A reflectance is a flat surface's at normal incidence, and the colour is that of its mirror reflection in daylight. They and ε are means over polarisations. The film is free-standing and has that mean ε, and the sunlight is AM1.5G. The sphere is far smaller than the wavelength, and a value for a range is a mean over photon energy.", "r²SCAN puts the filled d bands of Au too high, so any transitions from them begin too low, in a true metal by some tenths of an eV.", "The lowest plasmon is taken as the first energy at which ε₁ rises through zero with an ε₂ under 2, or under 5 if that zero is sharp."], "caution": "The crystal's structure or ground state is in some doubt; see the notes after the results.", "values": {"unscreened_plasma_energy_of_free_electrons_eV": 5.85, "least_unscreened_plasma_energy_over_polarisations_eV": 5.09, "polarisation_of_plasmon_and_onset": "in the direction in which the crystal conducts best", "lowest_plasmon_eV": null, "interband_onset_eV": null, "reflectance_percent": {"450 nm": 61, "550 nm": 69, "633 nm": 71, "650 nm": 72}, "permittivity_at_633_nm": {"ε1": -14, "ε2": 16}, "interband_ε2": {"0.5 eV": 81, "0.75 eV": 52, "1 eV": 43, "1.25 eV": 34, "1.5 eV": 24, "2 eV": 15, "3 eV": 8.0, "5 eV": 4.6}, "plasmonic_quality_−ε1/ε2_at_633_nm": 0.86, "colour_CIELAB": {"L*": 86, "a*": -1, "b*": 6, "C*": 6}, "sunlight_absorbed_by_an_opaque_piece_percent": 28, "daylight_through_a_10_nm_film_percent": 28, "width_of_hyperbolic_range_eV": 0.0, "absorption_of_a_small_sphere_in_water_um2_per_um3": {"400 to 700 nm": 20, "700 to 1350 nm": 3.5}, "mean_interband_ε2_from_800_to_2500_nm": 44}, "structure": {"cell": {"a": 4.086, "b": 5.663, "c": 9.596, "beta": 114.15}, "sites": [["Au", "4e", 0.1542, 0.0658, 0.4003], ["Au", "4e", 0.4858, 0.2151, 0.7324], ["In", "2a", 0, 0, 0]], "relaxed_in": "r²SCAN", "starting_structure": "a calculated one from the Alexandria database"}, "ground_state": {"method": "r²SCAN", "program": "dft", "energy_above_hull_meV_per_atom": 51, "magnetic_order": "none"}, "notes_on_the_results": {"notes": ["The free electrons' plasma energy is 5.85 eV (6.6 at 39° from c, 5.7 along b and 5.1 at 15° from a). The plasmon is given for light polarised in the direction in which the crystal conducts best. That polarisation's ε₁ first rises through zero at 9.68 eV, but with an ε₂ of 2.0 that is too damped to count as a plasmon. With such a loss a zero counts only if its width is under a fifth of its energy, and this one's width is more than that energy. That polarisation has no plasmon up to 22 eV.", "For light polarised in the direction in which the crystal conducts best, the ε₂ of the transitions between bands is already over 1 at 0.3 eV, the lowest energy that is looked at, so no onset is given.", "At 633 nm, by axis, ε is −19 + 12i at 56° from c, −17 + 15i along b and −4.9 + 19i at 32° from a. Depending on the polarisation, the reflectance runs from 59 to 79%, a contrast of 20 points.", "The absorption of a small sphere of it in water has no strong, clear peak between 0.5 and 5 eV, but rises to 96 μm² per μm³ by 5 eV. The sphere's plasmon needs ε₁ near −3.5 and a small ε₂.", "From 6.39 eV to 8 eV, the highest that is looked at, ε₁ is negative for one polarisation and positive for another. But to count as hyperbolic it has to be larger in size than ε₂ in both, and no such range is 0.05 eV wide. Within that stretch it comes nearest at 7.60 eV, where ε is −0.82 + 3.6i along b and 0.22 + 3.4i at 10° from a.", "The remaining notes are on the crystal's structure and ground state.", "Another structure of this formula, one from Alexandria in space group P-1, lies 48 meV per atom below the crystal."]}, "run_times": {"this_property": ["r²SCAN single point with independent-particle optics (10 atoms, 288 k-points, 72-point k-mesh for the optics, 150 bands, k·p interpolation between the k-points): 2.4 min on 4 vCPUs (Intel Xeon)."]}}